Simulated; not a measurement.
{"formula": "Nb7Zn6", "space_group": "R-3m", "property": "plasma frequency and Fermi velocity", "method": {"name": "r²SCAN", "program": "The DFT code and BoltzTraP2 26.3.1", "known_error": "In our tests on 28 metals, its plasma frequencies missed the measured ones by 13% in the median and were mostly too high, most of all in the magnets Fe and FeSn, at 1.7 and 2.6 times the measured."}, "notes": ["BoltzTraP2 interpolated the bands from 826 irreducible k-points. The sums over the Fermi surface are at 300 K, without spin–orbit coupling. The plasma frequency is Drude's, unscreened. All electrons are taken to have one mean free path λ, which isn't calculated. Correlations that make electrons heavier are left out."], "structure": {"cell": {"a": 5.075, "c": 27.883}, "sites": [["Nb", "3a", 0, 0, 0], ["Nb", "6c", 0, 0, 0.1675], ["Nb", "6c", 0, 0, 0.3487], ["Nb", "6c", 0, 0, 0.4562], ["Zn", "18h", 0.1638, 0.8362, 0.7456]], "relaxed_in": "r²SCAN", "starting_structure": "a calculated one from the Open Quantum Materials Database"}, "values": {"plasma_frequency_eV": 2.14, "rms_fermi_velocity_1e5_m_per_s": 2.71, "resistivity_times_mean_free_path_1e-16_ohm_m2": 31.0, "lowest_plasma_frequency_eV": 1.72, "highest_plasma_frequency_eV": 2.33, "resistivity_times_mean_free_path_along_best_axis_1e-16_ohm_m2": 27.1, "resistivity_times_mean_free_path_along_worst_axis_1e-16_ohm_m2": 43.4}, "ground_state": {"method": "r²SCAN", "program": "dft", "energy_above_hull_meV_per_atom": 45, "magnetic_order": "none"}, "notes_on_the_results": {"notes": ["The plasma frequency is 2.33 eV in the ab plane and 1.72 along c, with a root mean square of 2.14. On their own k-mesh, these sums have 0.38 states per eV and atom at the Fermi level.", "The resistivity times λ is 27.1 × 10⁻¹⁶ Ω m² in the ab plane and 43.4 along c, with a harmonic mean of 31.0."]}, "run_times": {"this_property": ["r²SCAN single point with band energies, 7 runs (13 atoms, 256 k-points): from 9 s (bands at 48 k-points) to 29 s (bands at 826 k-points) on 16 vCPUs (AMD EPYC), summing to 2.0 min.", "BoltzTraP2, band interpolation and Boltzmann transport, 4 runs (13 atoms, 7 bands): from 3 s (48 irreducible k-points) to 5 s (826 irreducible k-points) on 4 vCPUs (Intel Xeon), summing to 14 s.", "Together these used 34 vCPU-minutes."]}}